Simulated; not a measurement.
{"property": "adsorption energy", "adsorbate": "Hacac", "adsorbate_name": "acetylacetone (enol)", "adsorbate_formula": "C5H8O2", "surface": "bare monoclinic HfO₂(-111)", "series": ["Adsorption of the β-diketones on bare monoclinic HfO₂(-111), changing the end groups", "Adsorption of Hacac on bare oxides, changing the oxide", "Adsorption of Hacac on bare HfO₂, changing its form and face", "Adsorption of Hacac on monoclinic HfO₂(-111), changing how the surface is ended"], "definition": "The energy of the slab with one adsorbate, less those of the relaxed clean slab and the free adsorbate, so that a negative one means binding. It has no zero-point, thermal or spin–orbit term.", "method": "Plane-wave PAW DFT, with a dipole correction and Gaussian smearing of 0.01 eV, extrapolated to none. r²SCAN+rVV10 relaxed the slabs at a cutoff of 570 eV with the Γ point. rev-vdW-DF2, RPBE-D3, HSE06-D3 and ωB97M-V are self-consistent single points on those structures, at 510 eV (570 for ωB97M-V). D3 is the dftd3 library's, with zero damping for RPBE and Becke–Johnson damping for HSE06. The free adsorbate is in a box, at Γ, relaxed from a conformer that the learned potential OrbMol chose. The DFT code's cutoffs are the middle of a smooth edge, and its single points have its search for lower electronic states. The slab's runs have no spin, and that with the adsorbate was tested for a magnetic state.", "slab": "The slab was cut from the bulk crystal, with 3 trilayers, of which the lowest is held. Its back is bare and relaxed. Its cell has 72 O and 36 Hf, and one adsorbate on one side, which is 0.76 per nm².", "search": "The learned potential PET-MAD with D3 and another learned potential proposed poses from 240 starts and 48 further moves. DFT took a few steps in 13 trials, and went on to relax 5. The search was for the whole molecule, and didn't look for its reactions, whose products may lie much lower. Starts were put in contact, so a barrier may lie between the gas and a structure here.", "known_errors": "Against 25 measured energies of small molecules on bare MgO, TiO₂ and ZnO, r²SCAN+rVV10 passed our check. It missed them by 0.12 eV on average (20% of their mean), always binding too strongly, and changes between like cases by 0.08 eV (23%). The other methods' errors in the energies were 9% in rev-vdW-DF2, 17% in RPBE-D3, 24% in HSE06-D3 and 19% in ωB97M-V. In 76 adsorptions of molecules on silicon and, less often, its oxide and nitride, mostly weak ones, the mean differences from our values corrected to CCSD(T) were 8% (0.05 eV) for r²SCAN+rVV10, 10% for rev-vdW-DF2, 12% for ωB97M-V, 15% for RPBE-D3 and 17% for HSE06-D3. In 70 random cases, two searches that were at least as thorough as this one differed by over 0.05 eV in five (by up to 1.2 eV, or about 50%), and in a sixth only one of them found a minimum with the molecule whole. So a lower structure is missed in a few per cent or more. In 25 cases, 1.3 to 2 times the area moved the energy by 0.02 eV on average (1%), and 0.19 at most. In 27 cases on nine crystalline faces, a slab half as thick again moved it by 0.01 eV on average (1%) and 0.08 at most, but on rutile TiO₂(110) the thickness moved it by up to 0.3 eV (12%).", "adsorption_energy_eV": {"r²SCAN+rVV10": -2.18, "rev-vdW-DF2": -1.72, "RPBE-D3": -1.23, "HSE06-D3": -2.23, "ωB97M-V": -2.46}, "agreement": "The 5 functionals agree on the sign. They span 1.23 eV, or 56% of r²SCAN+rVV10's value.", "lower_product_from_another_start": {"about": "So in r²SCAN+rVV10 the whole adsorbate is at best metastable. The barrier to this wasn't calculated and may be high, and other products may lie lower.", "binding": "It is split into C5H7O2 (bonded to the surface's Hf) and H (bonded to the surface's O). Within the adsorbate 1 O–H bond opened.", "energy_from_the_same_zero_eV": {"r²SCAN+rVV10": -2.88, "rev-vdW-DF2": -2.43, "RPBE-D3": -2.21, "HSE06-D3": -2.88, "ωB97M-V": -3.06}}, "in_r²SCAN+rVV10": {"geometry": {"about": "A bond here is a distance within 0.4 Å of the sum of two covalent radii, or 0.3 Å with H.", "binding": "2 of its O are each bonded to 1 Hf of the surface; 1 of its C is bonded to 1 O of the surface; 1 of its C is bonded to 1 Hf of the surface. Within the adsorbate 1 O–H bond opened and 1 O–H bond formed.", "bonds_to_the_surface": {"adsorbate O (which had bonds to 1 C and 1 H) to surface Hf (which had bonds to 6 O)": {"ang": [2.23], "bond_index_ICOBI": [0.42]}, "adsorbate O (which had bonds to 1 C) to surface Hf (which had bonds to 6 O)": {"ang": [2.23], "bond_index_ICOBI": [0.39]}, "adsorbate C (which had bonds to 2 C and 1 O) to surface O (which had bonds to 2 Hf)": {"ang": [1.4], "bond_index_ICOBI": [0.94]}, "adsorbate C (which had bonds to 2 C and 1 H) to surface Hf (which had bonds to 6 O)": {"ang": [2.72], "bond_index_ICOBI": [0.21]}}, "height_of_its_lowest_O_over_the_outermost_O_ang": 1.02, "largest_move_in_the_slab_but_for_H_ang": {"O": 0.41}, "shortest_distance_to_its_periodic_images_ang": 6.97}, "parts_of_the_energy_eV": {"straining_the_slab": 1.65, "straining_the_adsorbate": 2.68, "joining_the_two_in_those_shapes": -6.51}, "rVV10's_term_within_the_whole_eV": -0.65, "bader_charges_e": {"net_on_the_adsorbate's_atoms": -0.1, "at_its_closest_bonds_before_and_after": {"adsorbate O (which had bonds to 1 C and 1 H)": [-1.2, -1.27], "adsorbate O (which had bonds to 1 C)": [-1.2, -1.17], "adsorbate C (which had bonds to 2 C and 1 O)": [0.91, 1.0], "surface O (which had bonds to 2 Hf)": [-1.25, -1.27]}}, "dipole_of_the_free_adsorbate_debye": 3.12, "shift_of_the_vacuum_level_on_adsorption_eV": -0.48, "other_relaxed_structures": [{"binding": "2 of its O are each bonded to 1 Hf of the surface; 1 of its C is bonded to 1 O of the surface.", "closest_bonds": ["adsorbate O (which had bonds to 1 C) to surface Hf (which had bonds to 6 O), 2.05 Å", "adsorbate O (which had bonds to 1 C and 1 H) to surface Hf (which had bonds to 6 O), 2.39 Å"], "energy_from_the_same_zero_eV": -1.85}], "structure": {"about": "In Å, from the slab's nearest atom, with z along the outward normal.", "cell_ang": [[11.87, 0.0, 0.0], [-4.945, 11.033, 0.0], [0.0, 0.0, 30.0]], "adsorbate": ["C 0.29 -0.02 2.36", "C -0.04 0.81 1.14", "O -1.46 1.16 1.19", "C 0.80 2.09 1.13", "C 0.28 3.36 1.29", "C 1.12 4.47 1.84", "O -0.97 3.66 1.01", "H -0.38 -0.88 2.39", "H 0.19 0.56 3.27", "H 1.32 -0.38 2.28", "H 1.81 1.95 1.51", "H 0.86 4.59 2.90", "H 2.18 4.25 1.79", "H 0.89 5.42 1.35", "H -1.53 2.17 1.23"], "nearest_atoms_of_the_slab": ["O 0.00 0.00 0.00", "Hf -1.67 4.10 -1.06", "Hf -1.85 0.73 -0.97", "O 0.48 7.16 -0.02", "O -2.95 2.55 -0.52", "O 3.40 2.47 -0.61", "Hf 1.44 2.87 -1.40", "O 0.35 4.66 -1.21", "O -0.56 2.28 -1.34", "Hf 1.55 6.33 -1.47", "O 2.74 -1.09 -0.46", "O 3.40 6.27 -0.47", "O -2.93 -1.18 -0.54", "O -2.28 6.26 -0.54", "Hf 0.97 -1.06 -1.56", "O 1.89 0.89 -1.97", "Hf 4.53 4.39 -0.93", "Hf 3.94 0.46 -1.18", "O -0.27 -2.63 -1.00", "O -0.83 -0.28 -2.44"]}}, "orbital_levels_from_the_vacuum_eV": {"about": "A thin slab's edges differ from a thick crystal's, and may be those of either face. An empty level within 1.2 eV of the vacuum is left out.", "r²SCAN+rVV10": {"clean_slab_over_the_whole_zone": {"highest_filled": -6.84, "lowest_empty": -2.36}, "free_adsorbate": {"highest_filled": -6.14, "lowest_empty": -2.11}, "clean_slab_on_the_mesh": {"highest_filled": -6.86, "lowest_empty": -2.3}, "with_the_adsorbate_on_the_mesh": {"highest_filled": -6.25, "lowest_empty": -1.91, "shares_of_those_on_the_adsorbate": [0.68, 0.36]}}, "HSE06": {"clean_slab_over_the_whole_zone": {"highest_filled": -7.52, "lowest_empty": -1.91}, "free_adsorbate": {"highest_filled": -6.67, "lowest_empty": -1.78}, "with_the_adsorbate_on_the_mesh": {"highest_filled": -6.77, "lowest_empty": -1.5, "shares_of_those_on_the_adsorbate": [0.73, 0.37]}}}, "runs_below": "They are those on the slab with its adsorbate, and any that ran out of memory. The references' had like inputs, and are left out with their warnings. The first steps were stopped after six on purpose, which the DFT code can call a failure.", "run_times": ["relaxations with a learned potential, and not DFT (123 atoms): 26 s on one shared H100.", "search for poses with the learned potential PET-MAD-S 1.6.0 and D3 (123 atoms): 1,724 s on 16 vCPUs (AMD EPYC).", "r²SCAN+rVV10 first steps from several poses in the DFT code, 4 runs (123 atoms): 438 to 595 s each on 8 vCPUs (AMD EPYC).", "r²SCAN+rVV10 relaxation, 5 runs (123 atoms): 143 to 352 s each on 8 vCPUs (AMD EPYC).", "run in the DFT code that needed more memory, 3 runs: 333 to 366 s each on 8 vCPUs (AMD EPYC).", "r²SCAN+rVV10 single point, 3 runs (123 atoms): 227 to 457 s each on 16 vCPUs (AMD EPYC).", "rev-vdW-DF2 and RPBE single points, 2 runs (123 atoms): 74 to 91 s each on 8 vCPUs (AMD EPYC).", "HSE06 single point, 2 runs (123 atoms): 22 to 23 s each on one H200.", "ωB97M-V single point, 2 runs (123 atoms): 30 to 32 s each on one H200."]}